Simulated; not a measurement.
{"formula": "PtGeS4", "space_group": "C2/m", "property": "refractive index and optical absorption", "method": {"name": "r²SCAN+rVV10 by independent particles, moved to HSE06's gap, without excitons, local fields, phonons or spin–orbit coupling", "program": "dft", "known_error": "In our tests on 54 crystals with direct gaps over 1.2 eV, it missed the refractive index measured below the gap by 3% on average, while Abbe numbers were about a quarter too high, and absorption near the edge was often only half the measured."}, "notes": ["Local fields would lower the index and the absorption most for light polarised perpendicular to its layers. In our tests on four layered semiconductors, that index less the one within the layers was 0.2 to 0.6 too high, so a large birefringence may be half the real one, and a small one many times too small or of the wrong sign. If p, d or f levels of Pt form a band edge, spin–orbit coupling mixes them, which can brighten a weak or forbidden transition, though not one that parity forbids.", "The onsets share the error of HSE06's gap. In our tests on nine compounds of Pd, Pt or Ir without moments, none an oxide, fluoride or chloride, HSE06 missed the measured gap by 0.3 eV on average, either way.", "Coordinates of k are in the reciprocal axes of the conventional cell.", "The remaining notes are on the crystal's structure and ground state.", "The gap in r²SCAN+rVV10 is typically 20 to 30% too narrow, by our tests."], "structure": {"cell": {"a": 11.443, "b": 3.477, "c": 5.988, "beta": 100.33}, "sites": [["Pt", "2a", 0, 0, 0], ["Ge", "2d", 0, 0.5, 0.5], ["S", "4i", 0.1191, 0, 0.3687], ["S", "4i", 0.3859, 0, 0.1257]], "relaxed_in": "r²SCAN+rVV10", "starting_structure": "a calculated one from the Alexandria database"}, "values": {"refractive_index_at_long_wavelengths": 3.11, "electronic_permittivity": 9.7, "refractive_index_at_589_nm": 3.67, "refractive_index_at_589_nm_by_polarisation": {"at 32° from a": 3.35, "at 21° from c": 3.77, "along b": 3.88}, "birefringence_at_long_wavelengths": 0.359, "birefringence_at_589_nm": 0.536, "abbe_number": null, "onset_of_direct_absorption_at_1_per_μm_eV": 2.24, "onset_above_band_gap_eV": 0.3, "onset_of_direct_absorption_at_10_per_μm_eV": 2.38, "direct_absorption_at_589_nm_per_μm": 0, "efficiency_of_an_ideal_solar_cell_0.5_μm_thick_by_direct_absorption_percent": 14.8}, "ground_state": {"method": "r²SCAN+rVV10", "program": "dft", "energy_above_hull_meV_per_atom": 12, "magnetic_order": "none"}, "notes_on_the_results": {"notes": ["Every transition is moved up by 0.61 eV, which makes the least direct gap 2.24 eV, as in HSE06. The band gap in HSE06 is 1.95 eV, and without phonons nothing is absorbed between the two.", "The transition across r²SCAN+rVV10's least direct gap, at a point near k = (0.05, 0.18, −0.16), is weak: its Kane energy 2|p|²/m is 0.81 eV, as a mean over polarisations. The first transition at that point whose mean Kane energy is 1 eV or more lies 1.54 eV higher.", "The polarisations' onsets lie close together: their spread, from where one reaches 1 per μm to where all do, is 0.02 eV.", "Up to 9 eV, the mean ε₂, smoothed, has peaks of 12 at 3.7 eV, 10 at 5.3 eV and 8.5 at 7.4 eV.", "The mean index rises by 0.3979 from 656 to 486 nm, for an Abbe number of 6.7, which doesn't count, since the crystal absorbs at or near those wavelengths.", "Sunlight (AM1.5G) offers 15.8 mA/cm² above the band gap of 1.95 eV, of which a film 500 nm thick on a mirror, with no reflection at its front, absorbs 9.8 by direct transitions. With only the radiative loss of a perfect absorber with that gap, a film's efficiency would be 14.8%."]}, "run_times": {"this_property": ["HSE06 single point with band energies (6 atoms, 128 k-points, bands at 6 k-points): 20 s on 16 vCPUs (AMD EPYC).", "r²SCAN+rVV10 single point with independent-particle optics, 2 runs (6 atoms, 128 k-points): 15 s (1 k-point for the optics, 16 empty bands) and 3.2 min (29 empty bands) on 4 vCPUs (AMD EPYC).", "Together these used 19 vCPU-minutes."]}}